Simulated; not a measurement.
{"material": "AlN with Li on 8.33% of the cation sites and Si on 16.7% of the cation sites, stress-free", "series": ["AlN with 4 Li on cation sites and 8 X on cation sites, in a cell of 48 formula units, stress-free: the element X changes", "AlN with n Li on cation sites and 2n Si on cation sites, in a cell of 48 formula units, stress-free: the number n changes"], "method": "Plane-wave PAW DFT in our DFT code, with static nuclei, in a neutral periodic cell of 48 formula units, Al36Si8Li4N48. Structures were searched with the learned potential PET-MAD, which also proposed the steps, and relaxed on r²SCAN+rVV10's forces at the k-point (¼, ¼, ¼). Values in r²SCAN, PBEsol and LDA are each relaxed again in that functional, on its own lattice, and HSE06's are single points on the r²SCAN+rVV10 structures. Energies, gaps and charges are taken on four k-points that include Γ, after a search for lower electronic states, which also tries spin in the main method, and in the others if the gap is narrow. A gap is between the last filled and the first empty level there, a defect's included. The smooth cutoff is centred at 570 eV, or 510 eV in HSE06. The cell's size and c/a are free, and it keeps its hexagonal or cubic shape. The cations are in one fixed quasi-random arrangement. Coordinations are Hoppe's effective ones, with their weighted bond lengths. The layered structure is the wurtzite's own cell, relaxed with each column's mean buckling held at zero, so it needn't be a minimum. Rock salt and zinc blende have a quasi-random arrangement of their own. Two cells' levels are lined up by the mean electrostatic potential at their N atoms. There is no vibrational, surface or interface energy.", "known_errors": ["The checks against measurements give mean differences, for r²SCAN+rVV10 unless another method is named. Our marks were set beforehand. A value's is in brackets, and changes between compositions or stresses have to be within 50% of their size, with 80% going the right way.", "The lattice constant a, against AlScN and GaScN films: 0.8% off on 13 values (mark 1%); the changes are 31% off; 9 of 9 go the right way. This met our marks.", "The ratio c/a, against AlScN, AlBN, GaScN and ZnMgO films: 0.9% off on 20 values (mark 1.5%); the changes are 33% off; 12 of 12 go the right way. This met our marks.", "The HSE06 gap, against AlScN, AlBN, AlYN and ZnMgO films: 12% off on 13 values (mark 10%); the changes are 39% off; 7 of 8 go the right way. This missed our marks.", "The dopant's share past which rock salt is lower than wurtzite, against where it first appears in films: 33% off on 4 values (mark 25%). This missed our marks. It's 49% against 35 to 40% in AlScN, 37% against 58% in ZnMgO, and 19% against 30% in AlCrN.", "Other dopants weren't checked, nor the effects of vacancies or strain.", "VASP's r²SCAN+rVV10 differs by 1% on 7 energies (of 339 meV per formula unit on average).", "In undoped crystals, on 33 energies (of 350 meV per formula unit on average), the differences from the RPA are 3% for r²SCAN+rVV10, 5% for r²SCAN, 9% for PBEsol, 6% for LDA and 4% for HSE06.", "A doped cell's stress-free phases are searched twice, the second time harder. So a lower form may remain.", "Another quasi-random arrangement of the dopants changed 36 energies between phases by 5% on average, and 27 meV per formula unit at most."], "energy_over_the_wurtzite_phase_meV_per_formula_unit": {"layered hexagonal (held flat)": {"r²SCAN+rVV10": 257.8, "r²SCAN": 268.1, "PBEsol": 216.8, "LDA": 212.3, "HSE06": 254.6, "methods_agree_on_the_sign": "yes"}, "rock salt": {"r²SCAN+rVV10": 348.9, "r²SCAN": 389.6, "PBEsol": 244.7, "LDA": 229.5, "HSE06": 337.3, "methods_agree_on_the_sign": "yes"}, "zinc blende": {"r²SCAN+rVV10": 86.1, "r²SCAN": 86.5, "PBEsol": 79.9, "LDA": 81.9, "HSE06": 90.9, "methods_agree_on_the_sign": "yes"}}, "lowest_of_these": {"r²SCAN+rVV10": "wurtzite", "r²SCAN": "wurtzite", "PBEsol": "wurtzite", "LDA": "wurtzite", "HSE06": "wurtzite"}, "changes": {"from": "AlN, stress-free", "the layered hexagonal (held flat) phase's energy over the wurtzite phase's, in meV per formula unit": {"r²SCAN+rVV10": 40.4, "r²SCAN": 40.7, "PBEsol": 32.1, "LDA": 31.1, "HSE06": 38.7, "methods_agree_on_the_sign": "yes"}, "the rock salt phase's energy over the wurtzite phase's, in meV per formula unit": {"r²SCAN+rVV10": 48.0, "r²SCAN": 47.4, "PBEsol": 36.0, "LDA": 35.5, "HSE06": 46.9, "methods_agree_on_the_sign": "yes"}, "the zinc blende phase's energy over the wurtzite phase's, in meV per formula unit": {"r²SCAN+rVV10": 38.2, "r²SCAN": 38.2, "PBEsol": 35.4, "LDA": 36.8, "HSE06": 38.6, "methods_agree_on_the_sign": "yes"}, "the wurtzite phase's gap, in eV": {"r²SCAN+rVV10": -1.86, "r²SCAN": -1.86, "PBEsol": -1.71, "LDA": -1.75, "HSE06": -1.81, "methods_agree_on_the_sign": "yes"}, "the wurtzite phase's last filled and first empty levels, in eV": {"HSE06": [1.83, 0.02]}}, "phases": {"wurtzite": {"search": "PET-MAD relaxed 51 starts, of which 50 kept this phase, and r²SCAN+rVV10 refined 2.", "r²SCAN+rVV10": {"a_A": 3.082, "c_A": 4.947, "c_over_a": 1.605, "mean_u": 0.3803, "least_and_most_buckling_of_a_column_A": [0.42, 0.74], "volume_per_cation_site_A3": 20.35, "by_element": {"Al": {"coordination": 3.9, "bond_A": 1.879, "bader_charge_e": 2.5}, "Si": {"coordination": 3.9, "bond_A": 1.767, "bader_charge_e": 3.15}, "Li": {"coordination": 3.9, "bond_A": 1.993, "bader_charge_e": 0.87}, "N": {"coordination": 3.8, "bond_A": 1.86, "bader_charge_e": -2.47}}}, "r²SCAN": {"a_A": 3.087, "c_A": 4.955}, "PBEsol": {"a_A": 3.091, "c_A": 4.958}, "LDA": {"a_A": 3.067, "c_A": 4.918}, "gap_eV": {"r²SCAN+rVV10": 3.03, "r²SCAN": 3.04, "PBEsol": 2.4, "LDA": 2.67, "HSE06": 3.82}}, "layered hexagonal (held flat)": {"r²SCAN+rVV10": {"a_A": 3.275, "c_A": 4.088, "c_over_a": 1.248, "mean_u": 0.5, "least_and_most_buckling_of_a_column_A": [0.0, 0.0], "volume_per_cation_site_A3": 18.99, "by_element": {"Al": {"coordination": 4.6, "bond_A": 1.935, "bader_charge_e": 2.53}, "Si": {"coordination": 4.4, "bond_A": 1.826, "bader_charge_e": 3.16}, "Li": {"coordination": 4.8, "bond_A": 2.028, "bader_charge_e": 0.87}, "N": {"coordination": 4.5, "bond_A": 1.917, "bader_charge_e": -2.5}}}, "r²SCAN": {"a_A": 3.279, "c_A": 4.093}, "PBEsol": {"a_A": 3.288, "c_A": 4.093}, "LDA": {"a_A": 3.263, "c_A": 4.054}, "gap_eV": {"r²SCAN+rVV10": 2.99, "r²SCAN": 3.02, "PBEsol": 2.29, "LDA": 2.37, "HSE06": 3.75}, "last_filled_and_first_empty_levels'_shifts_from_the_wurtzite_phase_eV": {"HSE06": [-0.08, -0.15]}}, "rock salt": {"search": "PET-MAD relaxed 51 starts, of which 51 kept this phase, and r²SCAN+rVV10 refined 2.", "r²SCAN+rVV10": {"a_A": 4.014, "volume_per_cation_site_A3": 16.17, "by_element": {"Al": {"coordination": 5.8, "bond_A": 2.005, "bader_charge_e": 2.54}, "Li": {"coordination": 5.9, "bond_A": 2.098, "bader_charge_e": 0.88}, "Si": {"coordination": 5.6, "bond_A": 1.913, "bader_charge_e": 3.15}, "N": {"coordination": 5.7, "bond_A": 1.993, "bader_charge_e": -2.5}}}, "r²SCAN": {"a_A": 4.019}, "PBEsol": {"a_A": 4.025}, "LDA": {"a_A": 3.991}, "gap_eV": {"r²SCAN+rVV10": 3.91, "r²SCAN": 3.91, "PBEsol": 3.15, "LDA": 3.25, "HSE06": 4.62}, "last_filled_and_first_empty_levels'_shifts_from_the_wurtzite_phase_eV": {"HSE06": [-0.61, 0.19]}}, "zinc blende": {"search": "PET-MAD relaxed 51 starts, of which 51 kept this phase, and r²SCAN+rVV10 refined 2.", "r²SCAN+rVV10": {"a_A": 4.34, "volume_per_cation_site_A3": 20.44, "by_element": {"Al": {"coordination": 3.9, "bond_A": 1.88, "bader_charge_e": 2.49}, "Li": {"coordination": 3.8, "bond_A": 1.996, "bader_charge_e": 0.87}, "Si": {"coordination": 3.8, "bond_A": 1.763, "bader_charge_e": 3.14}, "N": {"coordination": 3.7, "bond_A": 1.859, "bader_charge_e": -2.46}}}, "r²SCAN": {"a_A": 4.346}, "PBEsol": {"a_A": 4.351}, "LDA": {"a_A": 4.316}, "gap_eV": {"r²SCAN+rVV10": 1.31, "r²SCAN": 1.35, "PBEsol": 0.79, "LDA": 0.78, "HSE06": 1.97}, "last_filled_and_first_empty_levels'_shifts_from_the_wurtzite_phase_eV": {"HSE06": [0.5, -1.35]}}}, "r²SCAN+rVV10_structure_of_the_wurtzite_phase": {"cell_A": [[9.247, 0.0, 0.0], [0.0, 10.678, 0.0], [0.0, 0.0, 9.894]], "fractional_positions": {"Al": "0.9986 0.0004 0.0030; 0.1671 0.2516 0.9994; 0.0027 0.1669 0.2529; 0.1720 0.4184 0.2500; 0.0015 0.9989 0.5020; 0.1682 0.2484 0.5076; 0.0022 0.1674 0.7494; 0.1676 0.4143 0.7466; 0.0014 0.5025 0.9988; 0.9968 0.6707 0.2475; 0.1672 0.9130 0.2457; 0.0035 0.5043 0.4987; 0.1719 0.7454 0.5047; 0.0032 0.6712 0.7486; 0.1704 0.9149 0.7434; 0.3317 0.1672 0.2458; 0.4987 0.4223 0.2475; 0.4982 0.2488 0.5041; 0.3285 0.5040 0.0003; 0.4961 0.7455 0.0083; 0.4989 0.9098 0.2473; 0.4994 0.7448 0.5039; 0.4971 0.9178 0.7430; 0.8368 0.2538 0.0014; 0.6680 0.1707 0.2488; 0.6647 0.0005 0.5001; 0.8342 0.2488 0.5010; 0.6658 0.1684 0.7475; 0.8338 0.4172 0.7489; 0.6687 0.4999 0.0025; 0.8266 0.7493 0.0058; 0.8332 0.9123 0.2491; 0.6633 0.5030 0.4971; 0.8314 0.7479 0.5003; 0.6608 0.6687 0.7456; 0.8297 0.9163 0.7467", "Si": "0.1727 0.7471 0.0057; 0.3371 0.0025 0.0038; 0.4956 0.2469 0.0012; 0.3341 0.9983 0.5017; 0.5002 0.4097 0.7445; 0.3366 0.5002 0.5042; 0.6625 0.0019 0.0038; 0.8322 0.4177 0.2500", "Li": "0.3324 0.1671 0.7466; 0.3391 0.6646 0.2476; 0.3331 0.6699 0.7446; 0.6644 0.6687 0.2528", "N": "0.9996 0.0027 0.1917; 0.1652 0.2504 0.1920; 0.0012 0.1667 0.4418; 0.1778 0.4195 0.4446; 0.9987 0.0003 0.6942; 0.1575 0.2530 0.6904; 0.9993 0.1657 0.9429; 0.1653 0.4171 0.9380; 0.9917 0.4942 0.1940; 0.1563 0.7544 0.1778; 0.0024 0.6687 0.4375; 0.1779 0.9203 0.4382; 0.9983 0.5026 0.6889; 0.1560 0.7562 0.6872; 0.0086 0.6752 0.9438; 0.1803 0.9172 0.9449; 0.3328 0.0016 0.1807; 0.5012 0.2495 0.1799; 0.3344 0.1571 0.4398; 0.4909 0.4167 0.4400; 0.3327 0.9945 0.6746; 0.5109 0.2586 0.6901; 0.3410 0.1616 0.9573; 0.4988 0.4030 0.9311; 0.3343 0.4867 0.1821; 0.5024 0.7580 0.1860; 0.3338 0.6532 0.4575; 0.4907 0.9231 0.4395; 0.3449 0.4799 0.6822; 0.5079 0.7586 0.6907; 0.3237 0.6709 0.9491; 0.4992 0.9319 0.9431; 0.6674 0.0061 0.1809; 0.8370 0.2578 0.1942; 0.6650 0.1685 0.4373; 0.8347 0.4159 0.4313; 0.6657 0.0048 0.6899; 0.8326 0.2503 0.6919; 0.6582 0.1648 0.9482; 0.8348 0.4178 0.9387; 0.6761 0.4804 0.1891; 0.8400 0.7546 0.1873; 0.6673 0.6655 0.4550; 0.8322 0.9186 0.4408; 0.6572 0.4926 0.6939; 0.8332 0.7498 0.6950; 0.6637 0.6631 0.9384; 0.8182 0.9253 0.9430"}}, "run_times": ["one phase's search with PET-MAD, and its r²SCAN+rVV10 relaxations in our DFT code, 6 runs (96 atoms): 126 to 204 s each on 8 vCPUs (AMD EPYC, AMD EPYC 9755).", "one route's r²SCAN+rVV10 relaxations and elastic bands in our DFT code, with starts and steps from PET-MAD (96 atoms): 753 s on 8 vCPUs (AMD EPYC 9755).", "r²SCAN+rVV10 single points in our DFT code, with a search for lower electronic states and Bader charges (96 atoms): 480 s on 8 vCPUs (AMD EPYC 9755).", "the phases, bands and saddle relaxed again in r²SCAN, in our DFT code, with steps from PET-MAD (96 atoms): 537 s on 8 vCPUs (AMD EPYC 9755).", "r²SCAN single points in our DFT code, with a search for lower electronic states (96 atoms): 113 s on 8 vCPUs (AMD EPYC 9755).", "the phases, bands and saddle relaxed again in PBEsol, in our DFT code, with steps from PET-MAD (96 atoms): 461 s on 8 vCPUs (AMD EPYC 9755).", "PBEsol single points in our DFT code, with a search for lower electronic states (96 atoms): 83 s on 8 vCPUs (AMD EPYC 9755).", "the phases, bands and saddle relaxed again in LDA, in our DFT code, with steps from PET-MAD (96 atoms): 390 s on 8 vCPUs (AMD EPYC 9755).", "LDA single points in our DFT code, with a search for lower electronic states (96 atoms): 58 s on 8 vCPUs (AMD EPYC 9755).", "HSE06 single points in our DFT code, with a search for lower electronic states (96 atoms): 41 s on one H100."]}